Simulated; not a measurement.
{"formula": "GeSi3", "space_group": "P-4m2", "property": "a dopant's or impurity's charge states, levels and formation energy", "of": {"defect": "Fe on Si's site", "site": ["Si", "2g", 0, 0.5, 0.2549]}, "series": ["Guests on Si's site in GeSi3 (P-4m2)", "Fe on Si's site in different crystals"], "results": {"r²SCAN": {"method": {"name": "r²SCAN supercell at one k-point, searched from several starting structures in PBEsol, corrected for its size, and set against HSE06's band edges, with the energies of the states that are stable or nearly so from a larger supercell of 96 atoms at four k-points", "program": "VASP 6.6.1 for the supercells and the alignment of the band edges, and our DFT code for the host's permittivities, gap in HSE06 and competing phases, with our own scripts for the search, the relaxations and the size correction", "known_error": "As it's run here, against 45 measured levels of 3d metals on a site (19 in Si or Ge), this method was 0.21 eV off on average, or 17% of the gap (101% at worst), and mostly too high, where guessing mid-gap is 24% off. Any that it didn't find in the gap (8) count as at its edge. That missed our pass mark, since it often mistook the change from one guest to another. As it's run here, 30 levels of 3d metals were 0.19 eV from measured ones on average, or 22% of their mean depth, and mostly too high. Any that it didn't find in the gap (1) count as at its edge. For impurities of all sorts it missed our pass mark in Ge, since it lacked over a fifth of the levels and it often mistook the change from one guest to another: 29 levels were 24% of the gap off on average, and mostly too high. The tests of the method as it's run here weren't blind: the calculation, and our rules for which values count, were refined after results on those cases had been seen, though nothing was fitted to them. With earlier builds and no larger supercell, a blind test passed our mark on 28 levels of Ti to Cu, nearly all in tetrahedral semiconductors, whose depths were 0.18 eV from measured ones on average (21% of the mean depth), though both in gaps of over 3.5 eV were 0.8 eV too high. Formation energies were checked only for 8 interstitial 3d metals in Si, and were 0.43 eV (16%) from measured ones on average, and mostly too low.", "formation_energies": "They are VASP's, all raised by 0.01 eV, which is our DFT code's difference from it on single points at a charge of 0, each with its own elements. That is because VASP's PAW files here are lighter."}, "values": {"host_band_gap_in_HSE06_eV": 0.92, "stable_charges": [0, -1], "further_charges_may_be_stable": true, "transition_levels": [{"charges": "0/-1", "below_conduction_band_eV": 0.41}], "formation_energy_with_fermi_level_at_valence_band_top_eV": {"0": 3.26, "-1": 3.78, "-2": 5.13}, "formation_energy_with_fermi_level_in_mid_gap_eV": 3.26, "growth_for_these_energies": {"favours_the_defect": "most", "chemical_potentials_from_elements_at_0_K_eV": {"Fe": -0.84, "Si": 0.0}, "in_equilibrium_with": ["the phases into which the crystal would decompose, in its place", "elemental Si", "solid FeSi₂ from the Materials Project"]}, "unpaired_electrons": {"0": 4, "-1": null}, "capture_of_a_carrier": {"check_of_the_relaxation_energy": {"method": "r²SCAN in VASP, on its own structures, corrected for each cell's size", "in_the_first_supercell_at_one_k_point_eV": 0.06, "in_96_atoms_with_four_k_points_eV": 0.04}, "charge_before": -1, "captures": "hole", "relaxation_energy_eV": 0.06, "mean_phonon_energy_meV": null, "huang_rhys_factor": null, "classical_barrier_to_nonradiative_capture_eV": null, "emission_width_at_300_K_eV": 0.14}}, "bader_charges": {"method": "Bader's partition of r²SCAN's density in our DFT code, on VASP's structures and spins, in units of e. They are usually much smaller than formal charges.", "doubt": "For this defect, or for many in silicon, our DFT code warned of the partition, or left some electrons in basins without a nucleus. So all these charges may be far off.", "by_the_cell's_charge": {"0": {"guest": 0.32, "atom_that_it_replaces": 0.18, "nearest_neighbours": [{"element": "Ge", "count": 2, "in_the_perfect_crystal": -0.38}, {"element": "Si", "count": 2, "mean_charge": 0.03, "in_the_perfect_crystal": 0.05}]}, "−1": {"guest": 0.36, "atom_that_it_replaces": 0.18, "nearest_neighbours": [{"element": "Ge", "count": 2, "mean_charge": -0.4, "in_the_perfect_crystal": -0.38}, {"element": "Si", "count": 2, "mean_charge": 0.08, "in_the_perfect_crystal": 0.05}]}}}, "second_code": {"method": "Our DFT code repeated the stable states in r²SCAN as single points on VASP's structures and spins, with its own PAW files and its own energies of the elements. It then searched each for a lower electronic state, with the spin free and the atoms held. The structures, the band edges, any change in a larger supercell and any hydrogen-like estimate are taken from the first calculation, so those aren't checked.", "levels_above_valence_band": {"(0/−1)": {"difference_as_percent_of_the_gap": -1.3}}, "formation_energy_from_the_elements_in_mid_gap": {"VASP_eV": 2.41, "dft_eV": 2.42, "difference_as_percent": 0.4}, "search_by_charge": {"0": "It found no state more than 0.05 eV lower.", "−1": "It found no state more than 0.05 eV lower."}}}, "HSE06": {"method": {"name": "HSE06 supercell at one k-point, with the atoms relaxed from where r²SCAN left them after a search in PBEsol, and corrected for its size, with r²SCAN's changes of energy in a larger supercell of 96 atoms at four k-points", "program": "Our DFT code, after the semilocal runs in VASP 6.6.1, with our own scripts for the search, the relaxations and the size correction", "known_error": "As it's run here, against 45 measured levels of 3d metals on a site (19 in Si or Ge), this method was 0.18 eV off on average, or 16% of the gap (101% at worst), where guessing mid-gap is 24% off. Any that it didn't find in the gap (7) count as at its edge. That missed our pass mark, since it often mistook the change from one guest to another. As it's run here, 30 levels of 3d metals were 0.18 eV from measured ones on average, or 21% of their mean depth. Any that it didn't find in the gap (5) count as at its edge. For impurities of all sorts it missed our pass mark in Ge, since it lacked over a fifth of the levels and it often mistook the change from one guest to another: 30 levels were 24% of the gap off on average, and mostly too high. The tests of the method as it's run here weren't blind: the calculation, and our rules for which values count, were refined after results on those cases had been seen, though nothing was fitted to them."}, "values": {"host_band_gap_eV": 0.91, "stable_charges": [0, -1], "further_charges_may_be_stable": true, "transition_levels": [{"charges": "0/-1"}], "capture_of_a_carrier": {"check_of_the_relaxation_energy": {"method": "r²SCAN in VASP, on its own structures, corrected for each cell's size", "in_the_first_supercell_at_one_k_point_eV": 0.09, "in_96_atoms_with_four_k_points_eV": 0.06}, "charge_before": 0, "captures": "electron", "relaxation_energy_eV": 0.09, "mean_phonon_energy_meV": 38, "huang_rhys_factor": 2.5, "classical_barrier_to_nonradiative_capture_eV": 0.6, "emission_width_at_300_K_eV": 0.18}}}, "DD-RSH-CAM": {"method": {"name": "DD-RSH-CAM supercell at one k-point, with the atoms relaxed from where r²SCAN left them after a search in PBEsol, and corrected for its size, with r²SCAN's changes of energy in a larger supercell of 96 atoms at four k-points", "program": "Our DFT code, after the semilocal runs in VASP 6.6.1, with our own scripts for the search, the relaxations and the size correction", "known_error": "As it's run here, against 42 measured levels of 3d metals on a site (19 in Si or Ge), this method was 0.23 eV off on average, or 19% of the gap (89% at worst), where guessing mid-gap is 24% off. Any that it didn't find in the gap (7) count as at its edge. That missed our pass mark, since it often mistook the change from one guest to another. It gave no value for 3 more. As it's run here, 27 levels of 3d metals were 0.44 eV from measured ones on average, or 51% of their mean depth. We count that as a miss. Any that it didn't find in the gap (7) count as at its edge. It gave no value for 3 more, which may be the harder ones. For impurities of all sorts it missed our pass mark in Ge, since it lacked over a fifth of the levels and it often mistook the change from one guest to another: 30 levels were 23% of the gap off on average, and mostly too high. The tests of the method as it's run here weren't blind: the calculation, and our rules for which values count, were refined after results on those cases had been seen, though nothing was fitted to them."}, "values": {"host_band_gap_eV": 0.86, "stable_charges": [0, -1], "further_charges_may_be_stable": true, "transition_levels": [{"charges": "0/-1"}], "capture_of_a_carrier": {"check_of_the_relaxation_energy": {"method": "r²SCAN in VASP, on its own structures, corrected for each cell's size", "in_the_first_supercell_at_one_k_point_eV": 0.09, "in_96_atoms_with_four_k_points_eV": 0.06}, "charge_before": 0, "captures": "electron", "relaxation_energy_eV": 0.11, "mean_phonon_energy_meV": 38, "huang_rhys_factor": 2.8, "emission_width_at_300_K_eV": 0.19}}}}, "formation_energy_from_the_elements_in_mid_gap": {"about": "The guest comes from its element at 0 K, and any atom that it replaces returns to its own, so no compound limits their chemical potentials. The Fermi level is in the middle of HSE06's gap, and each method has its own lowest charge there. The elements have r²SCAN's structures and magnetic orders in each method, but for weak moments and moves worth under 0.05 eV, and any change that r²SCAN found in a larger supercell is added in each. Unless it's noted otherwise, the r²SCAN and rev-vdW-DF2 values are VASP's, shifted by our DFT code's difference from it on single points in r²SCAN. The HSE06 value comes from the same code and supercells as its levels, with no dispersion forces. The rev-vdW-DF2 value comes from single points in VASP on r²SCAN's structures and spins, at each charge within 0.5 eV of the lowest in r²SCAN. HSE06's and rev-vdW-DF2's formation energies haven't been checked against measurements. The charge in mid-gap is 0 in r²SCAN, −1 in HSE06, 0 in rev-vdW-DF2. HSE06's value rests on elemental Fe, and a hybrid is poorly suited to a magnetic metal.", "r²SCAN": {"program": "VASP, shifted towards our DFT code", "charge": 0, "energy_eV": 2.42}, "HSE06": {"program": "our DFT code", "charge": -1, "by_charge_with_fermi_level_at_valence_band_top_eV": {"0": 2.35, "−1": 2.7}}, "rev-vdW-DF2": {"program": "VASP, shifted towards our DFT code", "charge": 0, "energy_eV": 2.5}}, "explaining_quantities": {"about": "These are for the first supercell, and the charges that came out stable, except those whose energy is only an estimate. Each functional relaxes from the last one's structure, and stops once it's predicted to gain under 8 meV more (16 in r²SCAN, after its first step), so distances may be a few hundredths of an Å off its own minimum, or still the last one's. One k-point can split bonds that should be equal, by as much as 6% for a soft centre in a narrow gap, and so a splitting of that size doesn't show a real distortion. A guest's move off its site may be false too. Orbitals are Kohn–Sham ones at the supercell's one k-point, which misses the band edges, and count from that functional's own valence-band top with no correction for the cell's charge, so they aren't transition levels. The nearest atoms needn't all be bonded.", "host_band_edges_on_r²SCAN's_structure_with_the_mean_potentials_aligned": {"r²SCAN": {"valence_band_top_eV": 0.0}, "HSE06": {"valence_band_top_eV": -0.23, "conduction_band_bottom_eV": 0.69}}, "host_static_permittivity_in_r²SCAN_principal_values": [12.4, 12.4, 12.4], "r²SCAN": {"moments_and_shares": "within VASP's atomic spheres", "nearest_atoms_of_the_replaced_atom_Å": {"Si": [2.36, 2.36], "Ge": [2.39, 2.39]}, "by_charge": {"0": {"nearest_atoms_Å": {"Si": [2.36, 2.36], "Ge": [2.42, 2.42]}, "guest_off_its_site_Å": 0.04, "largest_move_of_a_host_atom_Å": 0.07, "the_cell's_moment_μB": 4, "moment_on_the_guest_μB": 3.17, "highest_filled_orbital": {"eV": -0.08, "percent_on_the_guest": 22}, "lowest_empty_orbital": {"eV": 0.48, "percent_on_the_guest": 19}}, "-1": {"is_settled": false, "nearest_atoms_Å": {"Si": [2.36, 2.37], "Ge": [2.4, 2.41]}, "guest_off_its_site_Å": 0.03, "largest_move_of_a_host_atom_Å": 0.02, "the_cell's_moment_μB": 5, "moment_on_the_guest_μB": 3.34, "highest_filled_orbital": {"eV": 0.36, "percent_on_the_guest": 19}, "lowest_empty_orbital": {"eV": 0.9, "percent_on_the_guest": 78}}}}, "HSE06": {"moments_and_shares": "Hirshfeld's and Voronoi's, in our DFT code", "nearest_atoms_of_the_replaced_atom_Å": {"Si": [2.36, 2.36], "Ge": [2.39, 2.39]}, "by_charge": {"0": {"nearest_atoms_Å": {"Si": [2.38, 2.39], "Ge": [2.46, 2.46]}, "guest_off_its_site_Å": 0.04, "largest_move_of_a_host_atom_Å": 0.11, "the_cell's_moment_μB": 4, "moment_on_the_guest_μB": 3.53, "highest_filled_orbital": {"eV": -0.17, "percent_on_the_guest": 12}, "lowest_empty_orbital": {"eV": 0.7, "percent_on_the_guest": 12}}, "-1": {"nearest_atoms_Å": {"Si": [2.39, 2.39], "Ge": [2.43, 2.43]}, "guest_off_its_site_Å": 0.02, "largest_move_of_a_host_atom_Å": 0.04, "the_cell's_moment_μB": 5, "moment_on_the_guest_μB": 3.71, "highest_filled_orbital": {"eV": 0.25, "percent_on_the_guest": 11}, "lowest_empty_orbital": {"eV": 1.45, "percent_on_the_guest": 19}}}}, "DD-RSH-CAM": {"moments_and_shares": "Hirshfeld's and Voronoi's, in our DFT code", "nearest_atoms_of_the_replaced_atom_Å": {"Si": [2.36, 2.36], "Ge": [2.39, 2.39]}, "by_charge": {"0": {"nearest_atoms_Å": {"Si": [2.44, 2.44], "Ge": [2.52, 2.52]}, "guest_off_its_site_Å": 0.05, "largest_move_of_a_host_atom_Å": 0.16, "the_cell's_moment_μB": 4, "moment_on_the_guest_μB": 3.92, "highest_filled_orbital": {"eV": -0.2, "percent_on_the_guest": 11}, "lowest_empty_orbital": {"eV": 0.67, "percent_on_the_guest": 9}}, "-1": {"nearest_atoms_Å": {"Si": [2.44, 2.44], "Ge": [2.47, 2.47]}, "guest_off_its_site_Å": 0.03, "largest_move_of_a_host_atom_Å": 0.1, "the_cell's_moment_μB": 5, "moment_on_the_guest_μB": 4.08, "highest_filled_orbital": {"eV": 0.2, "percent_on_the_guest": 9}, "lowest_empty_orbital": {"eV": 1.33, "percent_on_the_guest": 22}}}}}, "structure": {"host": {"relaxed_in": "r²SCAN", "relaxed_by": "our DFT code", "cell": {"a": 3.886, "c": 5.493}, "sites": [["Ge", "1a", 0, 0, 0], ["Si", "1c", 0.5, 0.5, 0.5], ["Si", "2g", 0, 0.5, 0.2549]], "starting_structure": "an ordered model of a disordered alloy, made by putting other elements into a structure from the Materials Project or the Crystallography Open Database and relaxing it with the learned potential PET-OMat"}, "defect_in_r²SCAN": {"supercell_vectors_Å": [[-3.886, -7.771, -5.493], [3.886, -7.771, 5.493], [-7.771, 3.886, 5.493]], "the_16_nearest_atoms_from_the_guest_by_charge_Å": {"0": [["Si", -1.96, 0.0, 1.31], ["Si", 1.97, 0.01, 1.31], ["Ge", 0.0, 1.9, -1.5], ["Ge", 0.0, -1.9, -1.5], ["Si", -1.95, -1.93, 2.66], ["Si", 1.96, -1.93, 2.66], ["Si", 0.01, -3.83, -0.02], ["Si", -1.96, 1.94, 2.66], ["Si", 1.95, 1.95, 2.66], ["Si", 0.0, 3.83, -0.02], ["Si", -3.9, 0.0, -0.04], ["Si", 3.9, 0.01, -0.02], ["Si", 1.96, -1.94, -2.87], ["Si", -1.96, -1.94, -2.86], ["Si", -1.95, 1.95, -2.87], ["Si", 1.96, 1.94, -2.87]], "-1, not settled": [["Si", -1.96, 0.0, 1.32], ["Si", 1.96, 0.01, 1.33], ["Ge", 0.0, -1.93, -1.43], ["Ge", 0.0, 1.94, -1.43], ["Si", -1.95, -1.93, 2.66], ["Si", 1.96, -1.93, 2.66], ["Si", -1.96, 1.94, 2.66], ["Si", 1.96, 1.94, 2.66], ["Si", 0.02, -3.87, -0.04], ["Si", 0.0, 3.87, -0.04], ["Si", -3.89, 0.0, -0.02], ["Si", 3.89, 0.01, -0.01], ["Si", 1.94, -1.95, -2.84], ["Si", -1.93, 1.96, -2.84], ["Si", -1.93, -1.96, -2.84], ["Si", 1.94, 1.96, -2.84]]}}}, "notes": {"on all the methods": ["Charges from 0 to −4 were calculated, in a supercell of 48 atoms whose images lie 10.3 Å apart. There, at one mean-value k-point, away from Γ, VASP relaxed 64 defect structures with PBEsol, and then, with r²SCAN, the best at each charge that the defect held. A relaxation stops, often at its first step in the second functional, once it is predicted to gain under 4 meV more in the first or 8 meV in the second (16 after its first step), and that gain is counted. One that runs out of steps may have up to 50 meV left. The size correction (after Kumagai and Oba) uses a static permittivity of 12.4. Of the structures in PBEsol, 12 began from random distortions on the reported site, at charges of 0, −1 and −2. Where PBEsol left other forms near the best there, the lowest few were relaxed in r²SCAN too. That stage found no clearly lower state that is counted. Each of two sites of Si had its own search through the charges. The numbers here are for the site Si2, on which the defect costs least in r²SCAN, to within 0.05 eV, at a charge of 0.", "The levels on the other site are only for information, and are from r²SCAN's energies in the first supercell, counted from HSE06's valence-band top. On Si1 it costs 0.09 eV more in mid-gap, and has (0/−1) at 0.69 eV.", "Only the nearest neighbours are listed, so longer bonds may be left out.", "An element's sites are numbered in the order in which the structure lists them.", "Every value leaves out spin–orbit coupling, which in r²SCAN narrows the host's gap by 0.04 eV (7%).", "The host was relaxed with its symmetry kept. On a coarser k-mesh that both codes took, VASP's gap with the supercell's PAW files differs from our DFT code's in HSE06 by +0.010 eV (+1.1%), and in DD-RSH-CAM by +0.031 eV (+3.5%).", "DD-RSH-CAM's share of exact exchange comes from the electronic permittivity in r²SCAN, and wasn't made self-consistent. Fitted to the screening in the random-phase approximation on r²SCAN's bands, its inverse range is 1.23 Å⁻¹.", "The search can still miss a lower structure. In 91 settled defects of a random sample, twelve further random starting structures at each charge that they held lowered the least energy at some Fermi level by over 0.1 eV in 11, in r²SCAN's first supercell. The median of those falls was 0.4 eV (17% of the gap), and the largest 1.9 eV. Counting unstable charges too, 27 of 424 states fell by over 0.1 eV. This record's values include no such further random structures.", "To scale any error here, 0.1 eV is 11% of this crystal's gap in HSE06. The tests and other runs of ours that the methods' notes cite mostly used earlier builds of the programs."], "on r²SCAN": ["Aligned by the mean electrostatic potential, HSE06's valence-band top lies 0.23 eV below r²SCAN's, and its conduction-band bottom 0.12 eV above r²SCAN's, whose gap is 0.57 eV with the supercell's settings. Unless it is said below, a deep level stays put while those edges move, so its depth changes by that edge's shift.", "With r²SCAN, VASP also relaxed the states that are stable or nearly so in a larger supercell, of 96 atoms whose images lie 13.5 Å apart, and corrected them likewise. That changed their energies by +0.28 eV at 0 and +0.04 eV at −1. In that cell they and the perfect crystal were last relaxed with four k-points in place of one, which by itself changed their energies by up to 0.12 eV. The results include those changes, while the structures and the relaxation that follows a capture are the first cell's. Any other charge takes the change of the nearest one that was repeated. Counting from the valence-band top, the first cell alone gave (0/−1) at 0.76 eV. A still larger cell might move (0/−1) and the formation energy by up to as much again, either way.", "At a charge of −1, with five unpaired electrons and 85% of the atoms' spin on one Fe, it has 2 Si at 2.37 Å and 2 Ge at 2.40 Å, where Si had 2 Si at 2.36 Å and 2 Ge at 2.39 Å. At a charge of 0, with four unpaired electrons and 91% of the atoms' spin on one Fe, it has 2 Si at 2.36 Å and 2 Ge at 2.42 Å, where Si had 2 Si at 2.36 Å and 2 Ge at 2.39 Å.", "These energies put the crystal 8 meV per atom above its competing phases of other formulas, which is within the functional's error, so it is taken as level with them, which narrows the chemical potentials' range or fixes them.", "At a charge of −1 the defect can capture a hole from the valence-band top, which frees 0.52 eV. The atoms then move, by 1.0 amu^½ Å in mass-weighted distance, and give 0.06 eV to phonons, so the emission peaks at 0.45 eV. They relax too little within the cell for the phonons' energy to be told from noise, but by a classical estimate the band is 0.14 eV wide at half its height at 300 K. As it came, that energy is 38 meV, for a Huang–Rhys factor of 1.7, which is only for information. The two states' parabolas cross 0.79 eV up, which is the classical barrier to capture without light. Any error in HSE06's gap passes into these energies. This isn't the light of a transition within Fe's own d or f shells, which wasn't calculated. With so little relaxation the barrier can't be told from noise either. In our tests of an earlier version of this method in GaN, emission peaks were 0.15 to 0.9 eV too low, or 4 to 26% of its gap.", "Where Fe has a partly filled d or f shell, its levels are less sure, since r²SCAN misplaces such a shell. The spin isn't settled, since in the first supercell, with three unpaired electrons the charge of −1 lies only about 0.01 eV higher than with five. No run was made at a positive charge, since the search stops where PBEsol shows no level of the defect's own for more holes, so such a state isn't ruled out.", "With the Fermi level at the valence-band top, the formation energy is 6.75 eV at a charge of −3 and 9.63 eV at −4. By these runs those charges are never stable, and in a larger cell the defect may not keep them.", "At a charge of −2, where it isn't stable, the last carriers may be the band's own, which only so small a cell holds near the defect.", "The chemical potentials rest on energies at 0 K in r²SCAN, by our DFT code, of the elements, the host and any competing phases, each relaxed within its symmetry and searched for lower magnetic states in small cells. Those phases were picked from lists of known and predicted crystals by earlier calculations and learned potentials' estimates, so one may have been missed. Unmeasured cells that seem to be only the host with a little of the guest weren't counted."], "on HSE06": ["Our DFT code then relaxed the perfect cell and eleven of the defect's structures in HSE06, on the same lattice. The perfect cell's atoms hardly moved. The valence-band top and the gap of 0.91 eV are HSE06's by our DFT code for the crystal's own cell, whose atoms were relaxed likewise, but on a k-mesh and with its symmetry kept. That narrowed the gap by 0.01 eV.", "At each structure's end our DFT code searched for a lower electronic state, with the net spin free. The atoms were held in that search, so it can miss a state that is lower only once they have moved. At a charge of −4 it found a state 0.91 eV lower, with a net moment of 2.0 μB, which isn't counted, since a carrier is in a band or a wide orbital there, which gains too much by exchange with itself in so small a cell.", "With r²SCAN, VASP also relaxed the states that are stable or nearly so in a larger supercell, of 96 atoms whose images lie 13.5 Å apart, and corrected them likewise. That changed their energies by +0.28 eV at 0 and +0.04 eV at −1. In that cell they and the perfect crystal were last relaxed with four k-points in place of one, which by itself changed their energies by up to 0.12 eV. HSE06 wasn't run in that cell, and its energies at those charges are given the same changes. A still larger cell might move a level by up to as much again, either way. Any other charge takes the change of the nearest one that was repeated.", "As the Fermi level rises through the gap, the defect's charge goes from 0 to −1. (0/−1) lies 0.35 eV above the valence-band top and 0.57 eV below the conduction-band bottom. No positive state was found to be stable in the gap.", "Counting from the valence-band top, the study from r²SCAN's energies, in HSE06's gap of 0.92 eV on r²SCAN's structure, has (0/−1) at 0.52 eV.", "At a charge of −1, with five unpaired electrons and 74% of the atoms' spin on one Fe, it has 2 Si at 2.39 Å and 2 Ge at 2.43 Å, where Si had 2 Si at 2.36 Å and 2 Ge at 2.39 Å. At a charge of 0, with four unpaired electrons and 87% of the atoms' spin on one Fe, it has 2 Si at 2.39 Å and 2 Ge at 2.46 Å, where Si had 2 Si at 2.36 Å and 2 Ge at 2.39 Å.", "The defect's own relaxation in HSE06 gained 0.03 eV at 0, 0.02 eV at −1, 0.06 eV at −2, 0.05 eV at −3 and 0.06 eV at −4.", "At a charge of 0 the defect can capture an electron from the conduction-band bottom, which frees 0.57 eV. The atoms then move, by 1.2 amu^½ Å in mass-weighted distance, and give 0.09 eV to phonons, so the emission peaks at 0.47 eV. By the forces that set off that motion, the phonons' mean energy is 38 meV, and so the Huang–Rhys factor is 2.5. That makes the band 0.14 eV wide at half its height in the cold, and 0.18 eV at 300 K. The two states' parabolas cross 0.60 eV up, which is the classical barrier to capture without light. Any error in HSE06's gap passes into these energies. Stiff modes rule the phonons' mean energy, so the Huang–Rhys factor is a lower bound. This isn't the light of a transition within Fe's own d or f shells, which wasn't calculated. This hybrid's light, as it's calculated here, wasn't checked against measurement.", "Where Fe has a partly filled d or f shell, its levels are less sure, since its starting structures and spins come from semilocal functionals, and a hybrid too can misplace such a shell. No run was made at a positive charge, since the search stops where PBEsol shows no level of the defect's own for more holes, so such a state isn't ruled out."], "on DD-RSH-CAM": ["Our DFT code then relaxed the perfect cell and eleven of the defect's structures in DD-RSH-CAM, on the same lattice. The perfect cell's atoms hardly moved. The valence-band top and the gap of 0.86 eV are DD-RSH-CAM's by our DFT code for the crystal's own cell, whose atoms were relaxed likewise, but on a k-mesh and with its symmetry kept. That narrowed the gap by 0.03 eV. DD-RSH-CAM's share of exact exchange falls from 100% at short range to 8% at long range, which is the inverse of the crystal's electronic permittivity, and is half way between at 0.4 Å.", "At each structure's end our DFT code searched for a lower electronic state, with the net spin free. The atoms were held in that search, so it can miss a state that is lower only once they have moved. For the states that count it found none more than 0.03 eV lower.", "With r²SCAN, VASP also relaxed the states that are stable or nearly so in a larger supercell, of 96 atoms whose images lie 13.5 Å apart, and corrected them likewise. That changed their energies by +0.28 eV at 0 and +0.04 eV at −1. In that cell they and the perfect crystal were last relaxed with four k-points in place of one, which by itself changed their energies by up to 0.12 eV. DD-RSH-CAM wasn't run in that cell, and its energies at those charges are given the same changes. A still larger cell might move a level by up to as much again, either way. Any other charge takes the change of the nearest one that was repeated.", "As the Fermi level rises through the gap, the defect's charge goes from 0 to −1. (0/−1) lies 0.30 eV above the valence-band top and 0.56 eV below the conduction-band bottom. No positive state was found to be stable in the gap.", "Counting from the valence-band top, the study from r²SCAN's energies, in HSE06's gap of 0.9 eV, has (0/−1) at 0.52 eV. That puts (0/−1) 0.41 eV below HSE06's conduction-band bottom.", "At a charge of −1, with five unpaired electrons and 82% of the atoms' spin on one Fe, it has 2 Si at 2.44 Å and 2 Ge at 2.47 Å, where Si had 2 Si at 2.36 Å and 2 Ge at 2.39 Å. At a charge of 0, with four unpaired electrons and 95% of the atoms' spin on one Fe, it has 2 Si at 2.44 Å and 2 Ge at 2.52 Å, where Si had 2 Si at 2.36 Å and 2 Ge at 2.39 Å.", "In DD-RSH-CAM some of the charge is in a band at a charge of −3 and −4, so those are left out.", "The defect's own relaxation in DD-RSH-CAM gained 0.14 eV at 0, 0.11 eV at −1 and 0.23 eV at −2.", "At a charge of 0 the defect can capture an electron from the conduction-band bottom, which frees 0.56 eV. The atoms then move, by 1.1 amu^½ Å in mass-weighted distance, and give 0.11 eV to phonons, so the emission peaks at 0.46 eV. By the forces that set off that motion, the phonons' mean energy is 38 meV, and so the Huang–Rhys factor is 2.8. That makes the band 0.15 eV wide at half its height in the cold, and 0.19 eV at 300 K. The two states' parabolas cross 0.49 eV up, which is the classical barrier to capture without light. Any error in DD-RSH-CAM's gap passes into these energies. Stiff modes rule the phonons' mean energy, so the Huang–Rhys factor is a lower bound. This isn't the light of a transition within Fe's own d or f shells, which wasn't calculated. This hybrid's light, as it's calculated here, wasn't checked against measurement.", "Where Fe has a partly filled d or f shell, its levels are less sure, since its starting structures and spins come from semilocal functionals, and a hybrid too can misplace such a shell. No run was made at a positive charge, since the search stops where PBEsol shows no level of the defect's own for more holes, so such a state isn't ruled out."]}, "run_times": ["HSE06 single point, with a search for lower states, in our DFT code, 2 runs (48 atoms): 99 to 428 s each on 8 vCPUs (AMD EPYC, Intel Xeon).", "HSE06 relaxation, with a search for lower states, in our DFT code, 12 runs (48 atoms): 67 to 2,467 s each on 8 vCPUs (AMD EPYC, Intel Xeon).", "HSE06 band edges of the host in our DFT code, 2 runs (4 atoms): 6 s each on 16 vCPUs (AMD EPYC).", "HSE06 relaxation of the host's own cell in our DFT code (4 atoms): 11 s on 8 vCPUs (Intel Xeon).", "DD-RSH-CAM single point, with a search for lower states, in our DFT code, 2 runs (48 atoms): 122 to 463 s each on 8 vCPUs (AMD EPYC, Intel Xeon).", "DD-RSH-CAM relaxation, with a search for lower states, in our DFT code, 12 runs (48 atoms): 116 to 7,229 s each on 8 vCPUs (AMD EPYC, Intel Xeon).", "DD-RSH-CAM band edges of the host in our DFT code, 2 runs (4 atoms): 6 to 7 s each on 16 vCPUs (AMD EPYC).", "DD-RSH-CAM relaxation of the host's own cell in our DFT code (4 atoms): 11 s on 8 vCPUs (AMD EPYC).", "HSE06 single point of a reference in our DFT code, 2 runs (1 to 2 atoms): 7 to 43 s each on 8 vCPUs (AMD EPYC).", "r²SCAN single point, with a search for lower states, in our DFT code, 3 runs (48 atoms): 46 to 97 s each on 8 vCPUs (AMD EPYC, Intel Xeon).", "r²SCAN single point of a reference in our DFT code, 2 runs (1 to 2 atoms): 3 to 4 s each on 8 vCPUs (AMD EPYC)."]}